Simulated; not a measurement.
{"formula": "FeS2", "space_group": "Pa-3", "property": "quasiparticle band gap", "method": {"name": "G₀W₀ from r²SCAN with the DFT code's correction for the incomplete basis, without phonons or spin–orbit coupling", "program": "The DFT code, with the basis correction from", "known_error": "In our tests on 9 compounds of Fe, Co or Ni, G₀W₀ from r²SCAN with the basis correction and the self-energy's diagonal alone missed 9 measured band gaps by 0.3 eV on average (by 35% in the median) and by 0.4 at worst, and was too wide in 8 and too narrow in 1. Spin–orbit coupling was included in 7 of those tests."}, "notes": ["If the gap lies between d levels of Fe, it is among the least sure in GW, and can change by over 0.5 eV with the functional that GW starts from.", "Coordinates of k are in the reciprocal axes of the conventional cell.", "The remaining notes are on the crystal's structure and ground state.", "A real form can lie above another if it is made at high pressure or temperature. DFT can also misrank two forms, as r²SCAN puts rutile above anatase, and hcp Co above bcc."], "structure": {"cell": {"a": 5.403}, "sites": [["Fe", "4a", 0, 0, 0], ["S", "8c", 0.385, 0.385, 0.385]], "relaxed_in": "r²SCAN", "starting_structure": "a measured one from the Crystallography Open Database"}, "values": {"band_gap_eV": 1.02, "gap_type": "indirect, but nearly direct", "valence_top_at": "X", "conduction_bottom_at": "Γ", "least_direct_gap_eV": 1.06, "least_direct_gap_at": "Γ", "numerical_error_eV": 0.25, "quasiparticle_weight_at_valence_top": 0.67, "quasiparticle_weight_at_conduction_bottom": 0.78, "gap_between_the_same_states_in_r²SCAN_eV": 0.92, "gap_between_the_same_states_with_bare_exchange_eV": null}, "ground_state": {"method": "r²SCAN", "program": "dft", "energy_above_hull_meV_per_atom": 11, "band_gap_eV": 0.91, "magnetic_order": "none"}, "notes_on_the_results": {"notes": ["Other k-points, in another valley or along a flat band, lie so near an edge in energy that whether the gap is direct is too close to tell. Taken at face value, the valence band is 0.01 eV lower at a point near k = (0.21, 0.21, 0.07) than at X.", "On 54 k-points, with the screening and the empty bands cut off at 100 eV, G₀W₀'s gap is an unconverged 0.39 eV between the final edge states. Extrapolating the mesh, from 32 and 54 points, changes that by +0.01 eV. The DFT code's own correction for the incomplete basis, taken from two further runs on that finer mesh, one without it and one with it and with the program's own choice of bands and screening cutoff, changes it by +0.62 eV. An edge lies between the mesh's points, where the correction is interpolated. The numerical error is about ±0.25 eV, mostly from the basis. The basis's share of that error isn't measured for this crystal, but is taken as 40% of the correction, and at least 0.25 eV.", "An edge lies at a k-point that only the coarser mesh has, so the gap with bare exchange isn't given.", "The compact d levels of Fe converge very slowly with the basis in GW, so where they form a band edge, the gap rests on the DFT code's correction for that basis, and may be off by a few tenths of an eV.", "As is usual, this G₀W₀ takes only the self-energy's diagonal, and linearises the quasiparticle equation. The weights Z are from the runs without the basis correction.", "The DFT code gives the quasiparticle levels and their correction for the basis, and our own scripts extrapolate them in k-points and interpolate them onto a denser mesh of k-points.", "The remaining notes are on the crystal's structure and ground state.", "The crystal lies 11 meV per atom above another structure of this formula, a measured one (COD 9013067) in space group Pnnm."]}, "run_times": {"this_property": ["G₀W₀@r²SCAN quasiparticle energies with their ground state, 2 runs (12 atoms, 414 bands, 100 eV screening cutoff): 36 s (32 k-points) and 58 s (54 k-points) on 4 vCPUs (Intel Xeon).", "r²SCAN single point with band energies (12 atoms, 128 k-points, bands at 8 k-points): 10 s on 4 vCPUs (Intel Xeon).", "G₀W₀@r²SCAN quasiparticle energies without the basis correction, with their ground state (12 atoms, 54 k-points, 414 bands, 100 eV screening cutoff): 27 s on 4 vCPUs (Intel Xeon).", "G₀W₀@r²SCAN quasiparticle energies with the basis correction, with their ground state (12 atoms, 54 k-points, 279 bands, 100 eV screening cutoff): 26 s on 4 vCPUs (Intel Xeon).", "Together these used 10 vCPU-minutes."]}}